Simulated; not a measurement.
{"formula": "VO(PO4)", "space_group": "P4/n", "property": "electric field gradients and quadrupole couplings", "method": {"name": "r²SCAN+rVV10", "program": "dft", "known_error": "In our tests on 74 crystals, 83 quadrupole couplings of various elements lay typically 10% from the measured ones, and within 25% four times in five, though small ones can be far off."}, "notes": ["The gradients are for atoms at rest. Vzz is the tensor's principal value of largest size. A coupling is the size of eQVzz/h, for the isotope's tabulated quadrupole moment Q (Stone, IAEA, INDC(NDS)-0833, 2021). A site's number counts its element's sites in the structure's order.", "The remaining notes are on the crystal's structure and ground state.", "The gap in r²SCAN+rVV10 is typically 20 to 30% too narrow, by our tests."], "structure": {"origin_choice": 2, "cell": {"a": 6.16, "c": 4.156}, "sites": [["V", "2c", 0.25, 0.25, 0.1235], ["P", "2a", 0.25, 0.75, 0], ["O", "2c", 0.25, 0.25, 0.7458], ["O", "8g", 0.0487, 0.7272, 0.7844]], "relaxed_in": "r²SCAN+rVV10", "starting_structure": "a calculated one from the Materials Project"}, "values": {"sites": {"V": {"Vzz_1e21_V_per_m2": 2.63, "asymmetry": 0.0, "Vzz_axis": "along c (towards a neighbouring O)", "isotope": "51V", "quadrupole_coupling_size_MHz": 3.31, "highest_NQR_line_MHz": 0.71}, "P": {"Vzz_1e21_V_per_m2": 1.74, "asymmetry": 0.0}, "O1": {"Vzz_1e21_V_per_m2": -1.55, "asymmetry": 0.0, "isotope": "17O", "quadrupole_coupling_size_MHz": 0.957, "highest_NQR_line_MHz": 0.287}, "O2": {"Vzz_1e21_V_per_m2": 9.56, "asymmetry": 0.2, "isotope": "17O", "quadrupole_coupling_size_MHz": 5.92, "highest_NQR_line_MHz": 1.76}}}, "ground_state": {"method": "r²SCAN+rVV10", "program": "dft", "energy_above_hull_meV_per_atom": 21, "magnetic_order": "none"}, "notes_on_the_results": {"notes": ["By Löwdin's projections, V's d orbitals hold 3.14 electrons, and dxy + dx²−y² − (dxz + dyz)/2 − dz² is −0.25, with z along the axis of Vzz. These counts move charge from anions to cations, so they compare only between sites with like neighbours, and to about 0.03 electron. A positive imbalance makes Vzz more positive, but uneven p orbitals, which aren't counted, often outweigh it.", "The remaining notes are on the crystal's structure and ground state.", "The crystal lies 21 meV per atom above another structure of this formula, one from the Materials Project in space group P4/n too but with its atoms arranged differently."]}, "run_times": {"this_property": ["r²SCAN+rVV10 single point with electric field gradients (14 atoms, 216 k-points): 12 s on 4 vCPUs (Intel Xeon).", "r²SCAN+rVV10 single point (14 atoms, 216 k-points): 14 s on 4 vCPUs (AMD EPYC).", "Together these used 1.7 vCPU-minutes."]}}